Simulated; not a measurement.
{"formula": "C10H9N", "space_group": "P2_1/c", "property": "band gap", "method": {"name": "HSE06, without phonons or spin–orbit coupling, but for the values that name the coupling", "program": "dft", "known_error": ""}, "notes": ["HSE06's band edges were sought on its k-mesh, at points where the ground state's bands lie at or near their edges, and where its own levels pointed to a narrower gap. So a place that symmetry doesn't fix is usually taken from those bands, and is only rough.", "Coordinates of k are in the reciprocal axes of the conventional cell."], "values": {"band_gap_eV": 3.69, "gap_type": "indirect", "valence_top_at": "near k = (0.24, 0, −0.13)", "conduction_bottom_at": "zone-boundary point k = (0.5, 0, 0)", "least_direct_gap_eV": 3.72, "least_direct_gap_at": "zone-boundary point k = (0.5, 0, 0)", "band_gap_with_spin_orbit_eV": 3.69}, "structure": {"cell": {"a": 6.058, "b": 7.211, "c": 16.404, "beta": 93.6}, "sites": [["C", "4e", 0.0157, 0.2367, 0.2293], ["C", "4e", 0.0516, 0.1937, 0.1494], ["C", "4e", 0.1126, 0.7615, 0.9195], ["C", "4e", 0.16, 0.2535, 0.8749], ["C", "4e", 0.1807, 0.2005, 0.2919], ["C", "4e", 0.3326, 0.2139, 0.4317], ["C", "4e", 0.3805, 0.1173, 0.2688], ["C", "4e", 0.3974, 0.0761, 0.1851], ["C", "4e", 0.4475, 0.5801, 0.1714], ["C", "4e", 0.471, 0.6289, 0.0915], ["H", "4e", 0.0083, 0.1888, 0.8925], ["H", "4e", 0.0422, 0.6573, 0.959], ["H", "4e", 0.138, 0.6983, 0.7558], ["H", "4e", 0.1501, 0.6165, 0.4575], ["H", "4e", 0.2658, 0.7061, 0.8979], ["H", "4e", 0.2971, 0.5143, 0.1896], ["H", "4e", 0.319, 0.2443, 0.9948], ["H", "4e", 0.3385, 0.6021, 0.0457], ["H", "4e", 0.4523, 0.5107, 0.3341], ["N", "4e", 0.2425, 0.1118, 0.1277]], "relaxed_in": "r²SCAN+rVV10", "starting_structure": "a measured one from the Crystallography Open Database"}, "ground_state": {"method": "r²SCAN+rVV10", "program": "dft", "energy_above_hull_meV_per_atom": 147, "band_gap_eV": 3.0, "magnetic_order": "none"}, "notes_on_the_results": {"notes": ["At their nearest, the two edges' k-points lie 0.28 Å⁻¹ apart.", "Spin–orbit coupling doesn't change the gap in r²SCAN on this structure, and so is taken not to change HSE06's.", "The remaining notes are on the crystal's structure and ground state.", "Its volume ends 6% smaller than in the measured structure from which it began. The calculation leaves out thermal and zero-point expansion."]}, "run_times": {"this_property": ["HSE06 single point with band energies (80 atoms, 8 k-points, bands at 5 k-points): 19 s on 32 vCPUs (AMD EPYC).", "r²SCAN single point, 2 runs (80 atoms): 10 s (18 k-points) and 13 s (60 k-points) on 16 vCPUs (AMD EPYC).", "r²SCAN single point with band energies, 3 runs (80 atoms, 18 k-points): from 11 s (bands at 11 k-points) to 23 s (bands at 58 k-points) on 16 vCPUs (AMD EPYC), summing to 50 s.", "r²SCAN+SOC single point with band energies (80 atoms, 18 k-points, with a search for the band edges over many further k-points): 26 s on 16 vCPUs (AMD EPYC).", "Together these used 37 vCPU-minutes.", "Of these, the runs added for a study of the band edges with spin–orbit coupling (methods run: r²SCAN, r²SCAN+SOC) used 26 vCPU-minutes.", "A calculation may also rest on runs that weren't added for it."]}}